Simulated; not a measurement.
{"formula": "AgCuAl2Te4", "space_group": "I-42m", "property": "point defect", "of": {"defect": "Al vacancy"}, "method": {"name": "HSE06 supercell at one k-point, with the atoms held where r²SCAN+rVV10 left them after a search in PBEsol, and corrected for its size", "program": "VASP 6.6.1, with our DFT code for the band gap and the permittivities, and pydefect 0.10.1 for the correction"}, "notes": ["Charges from +1 to −3 were calculated, in a supercell of 48 atoms whose images lie 11.4 Å apart. There, at one mean-value k-point, away from Γ, VASP relaxed 24 defect structures with PBEsol, and then, with r²SCAN+rVV10, the best at each charge that the defect held. A relaxation stops, often at its first step in the second functional, once it is predicted to gain under 4 meV more in the first or 8 meV in the second, and that gain is counted. One that runs out of steps may have up to 50 meV left. The size correction (after Kumagai and Oba) uses a static permittivity of 9.5 to 10.0 by axis.", "Each charge's spin was chosen at a k-point that splits degenerate levels, and in PBEsol unless another came close there, so a higher one may be the true one.", "The remaining notes are on the crystal's structure and ground state.", "r²SCAN+rVV10 puts Cu's and Ag's filled d levels too high, so such a compound's gap is typically 0.6 to 1.1 eV too narrow, and can close.", "With spin–orbit coupling a gap in r²SCAN+rVV10 is usually too narrow, so it needn't be nearer the real one than the gap without."], "caution": "Some of these results are doubtful; see the notes after them.", "structure": {"cell": {"a": 6.072, "c": 12.382}, "sites": [["Ag", "2a", 0, 0, 0], ["Cu", "2b", 0, 0, 0.5], ["Al", "4d", 0, 0.5, 0.25], ["Te", "8i", 0.2368, 0.2368, 0.3747]], "relaxed_in": "r²SCAN+rVV10", "starting_structure": "a calculated one from the Alexandria database"}, "values": {"host_band_gap_eV": 1.49, "stable_charges": [0, -1, -2, -3], "further_charges_may_be_stable": true, "transition_levels": [{"charges": "0/-1", "above_valence_band_eV": null, "below_conduction_band_eV": null}, {"charges": "-1/-2", "above_valence_band_eV": null, "below_conduction_band_eV": null}, {"charges": "-2/-3", "above_valence_band_eV": 0.96, "below_conduction_band_eV": 0.53}]}, "ground_state": {"method": "r²SCAN+rVV10", "program": "our DFT code", "energy_above_hull_meV_per_atom": 22, "magnetic_order": "none"}, "notes_on_the_results": {"notes": ["VASP then ran HSE06 on five of the defect's structures and on the perfect cell, with the atoms held. Those are the states that were stable in r²SCAN or might become so, and the hybrid hasn't tested any other charge. The valence-band top is the perfect cell's highest level, moved by r²SCAN's step from its k-point to the true top, and the gap of 1.5 eV is HSE06's by our DFT code. These values leave out spin–orbit coupling, which narrows the ground state's gap by 0.17 eV.", "A carrier that is widely spread in r²SCAN isn't shown to be localised in the hybrid. In so small a cell its exchange with itself and the size correction then make its level too deep, so that isn't settled. In our tests such acceptors came out 0.15 to 0.35 eV deeper than measured.", "A hybrid can put a charge's structures and spins in another order than r²SCAN+rVV10 does, and tends to favour bonds between anions. So any other one that r²SCAN+rVV10 had relaxed was to be repeated too, if by r²SCAN+rVV10's differences of energy it would come within 0.2 eV of being stable in HSE06, or within 0.8 eV where it has more such bonds than r²SCAN+rVV10's choice. None came so near.", "As the Fermi level rises through the gap, the defect's charge goes from 0 to −1, then −2, then −3. (0/−1) isn't settled, and came out 0.20 eV above the valence-band top and 1.29 eV below the conduction-band bottom. (−2/−3) lies 0.96 eV above the valence-band top and 0.53 eV below the conduction-band bottom.", "At a charge of −3, its 4 nearest Te (at first 2.65 Å away) move about 0.15 Å inwards. At a charge of −2, with one unpaired electron and 67% of the atoms' spin on six Te and two Cu, its 4 nearest Te (at first 2.65 Å away) move about 0.15 Å inwards. At a charge of −1, with two unpaired electrons and 53% of the atoms' spin on five Te and one Cu, its 4 nearest Te (at first 2.65 Å away) move about 0.2 Å inwards. At a charge of 0, with one unpaired electron and 53% of the atoms' spin on five Te and two Cu, its 4 nearest Te (at first 2.65 Å away) move about 0.2 Å inwards.", "At a charge of +1 at least one starting structure didn't settle, or rearranged the whole cell, and is left out. At a charge of −1 or above, the vacancy's holes can bond the anions around it in many ways. So further starting structures brought those anions together, or moved one towards the empty site. The most promising new structures, if any, were also relaxed in r²SCAN+rVV10, and count where it finds them clearly lower. A still lower one isn't ruled out.", "The study in r²SCAN has these doubts, which the hybrid hasn't tested. With the Fermi level at the conduction-band bottom, Cu on Al's site and a distant vacancy of Cu together cost 1.3 eV less, so there this vacancy may turn into such a pair.", "Separate calculations, on this crystal or similar ones, suggest that, at a charge of 0, −1, −2 or −3, the vacancy may have a lower structure than this search found, in which an atom of another element has left its own site for the empty one. So the values that this is estimated to change most aren't given, and others may be off by some tenths of an eV. The other values and notes are for the structures that were found, which may persist behind a barrier that wasn't calculated."], "on_the_method": {"known_error": "This sort of defect wasn't checked systematically, but donors' levels deeper than 0.1 eV were 0.3 eV from measured ones on average, and anion vacancies' 0.5 eV."}}, "run_times": {"this_property": ["Our DFT code, r²SCAN single point, 2 runs (8 atoms): 7 s (36 k-points) and 14 s (200 k-points) on 4 vCPUs (AMD EPYC).", "Our DFT code, r²SCAN single point with band energies, 2 runs (8 atoms, 36 k-points): 10 s (bands at 14 k-points) and 15 s (bands at 49 k-points) on 4 vCPUs (AMD EPYC).", "Our DFT code, HSE06 single point with band energies (8 atoms, 75 k-points, bands at 3 k-points): 83 s on 16 vCPUs (AMD EPYC).", "Our DFT code, r²SCAN single point with band energies (8 atoms, 75 k-points, bands at 4 k-points): 8 s on 4 vCPUs (AMD EPYC).", "Our DFT code, r²SCAN DFPT Γ-point phonons, permittivity and Born charges with their ground state (8 atoms, 5×5×5 k-mesh, 9×9×9 k-mesh for the density and further k-points of its own for the field's response): 2.0 min on 16 vCPUs (AMD EPYC).", "pydefect, finite-size charge corrections, 29 runs: 2 to 3 s each on 4 vCPUs, summing to 59 s.", "Its runs, timed or not, include those on the perfect crystal, and the semilocal search for the defect's structures."]}}